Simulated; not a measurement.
{"property": "core-level binding energies and their shifts (XPS)", "surface": "Si(100)-(2×1), with one H on each dimer atom", "species": "CO2 (carbon dioxide), after a reaction on the surface. 1 of its O is bonded to 1 Si of the surface; its C is bonded to 1 Si of the surface. It has gone into one of the slab's bonds. Within the slab 1 Si–Si bond opened.", "structure_from": "r²SCAN+rVV10 in our DFT code relaxed it, after a search with a learned potential. That search was for the whole adsorbate and met this product on the way, so other products may lie lower, and the barrier to it wasn't calculated. In that functional it lies at -0.34 eV from the clean slab and the free adsorbate.", "series": ["Core levels of the products of the adsorption of oxidants on Si(100)-(2×1), with one H on each dimer atom, changing the oxidant", "Core levels of the products of the adsorption of CO2 on H-ended (100) faces, changing the semiconductor", "Core levels of the products of the adsorption of CO2 on H-ended Si, changing the face", "Core levels of the products of the adsorption of CO2 on the metals, nitrides and oxides that meet in selective deposition, changing the surface", "Core levels of the products of the adsorption of CO2 on Si(100), changing how the surface is ended"], "slab": "The slab was cut from the bulk crystal, with 7 atomic layers and an H-capped back. The lowest 2 layers and their H are held. Here its cell has 56 Si, 24 H, 2 O and C in all, on 1.18 nm², which makes 0.85 of the added species per nm². This is the flat monohydride, whereas a wafer that was last cleaned in HF is rougher and richer in H.", "definition": "A binding energy is the energy that takes one electron out of that atom's core shell, with the other electrons relaxed and the nuclei held, as in the main line of an X-ray photoelectron spectrum (XPS). It counts from the clean face's vacuum level, with the substrate's own lines held where they are on the clean face, as spectra are aligned in practice. A measured spectrum counts from the sample's Fermi level, and so lies several eV lower, so it's the distances between the lines here, the substrate's included, that compare with one. A shift is this line less the other, so that a positive one is a higher binding energy. Its initial-state part is the change in the depth of the shell's Kohn–Sham level without a hole, and its final-state part is the rest, which is negative where the hole is better screened. Satellites, multiplets and vibrations are left out.", "method": "Plane-wave PAW DFT in VASP 6.6.1, in r²SCAN, HSE06 and PBEsol, all on that one structure, with a cutoff of 450 eV, real-space projectors, Gaussian smearing of 0.05 eV, a shifted 2×2 mesh, and the Coulomb kernel cut off across the vacuum. The PAW files are Si_GW, H, O and C. Each energy is the difference of two self-consistent total energies, with and without the hole (ΔSCF). The hole is spherical and has no spin, and the rest of the core is frozen. The runs have no spin. The electron leaves the slab. Our own classical correction turns the thin slab, with a hole in every cell, into a thick solid with one hole. It treats the hole as a charge in a layered dielectric (after Komsa and Pasquarello, Phys. Rev. Lett. 110, 095505, 2013), whose permittivity is the slab's own answer to a field in r²SCAN. With a hole the bands' fillings are held, with few or no empty bands, so VASP's warnings of too few bands and of their order are expected. The energy is minimised until a step gains under 3 meV, or for at most 16 steps (twice, if those still gain over 30), in PBEsol from the ground state's orbitals, and then in each other functional from the last one's. That aims at the state which grows out of the ground state, though where the hole pulls an empty level down, electrons can drift into it. HSE06 took one point of that mesh, plus r²SCAN's change from there to the whole mesh. Charges are Bader's, from critic2, and count the hole's own. They're only a rough guide to a shift, since a hole makes its atom's basin swell, and the border between two atoms of one element moves easily. So a species' gain of Bader electrons overstates what the hole draws from the slab, most of all where its atom is bonded to the surface. A bond here is a distance within about 0.4 Å of the sum of two covalent radii.", "scale": "The calculation gives only differences, so each functional is made to match one measured line of each element, which no shift depends on: O 1s at 539.9 eV in H2O gas (as given by Ozaki et al., 2016); C 1s at 290.84 eV in CH4 gas (as given by Wang and Chong, 2025); Si 2p3/2 at 107.1 eV in SiH4 gas (our estimate from the 107.3 eV that Ozaki et al., 2016 give for Si 2p, which we take for the doublet's centre).", "known_errors": "Our lab check was on bare and ended faces of Si, Ge, diamond and SiC, small organic molecules on Si and Ge, and bare III–V faces. r²SCAN missed 31 measured shifts between two lines of one element in one sample by 0.12 eV on average, or 25% of their mean size (HSE06 by 0.12 eV and PBEsol by 0.14 eV), and by 0.6 at most, and had the right sign in 24 of the 25 of 0.2 eV or more. It missed 6 distances between lines of unlike elements by 0.17 eV on average, or 0.06% (HSE06 by 0.16 eV and PBEsol by 0.24 eV), and by 0.3 at most. In a change of those from one species or surface to another it missed by 0.23 eV, or 25% of the changes' mean size. That met our own marks. On the molecules by which we chose the PAW files, r²SCAN's shifts differed on average from those of all-electron PySCF, whose whole core relaxes, by 0.03 eV for O (2%; 8 molecules; 0.05 eV in the final-state part alone), 0.05 eV for C (1%; 10 molecules; 0.03 eV in the final-state part alone) and 0.18 eV for Si (7%; 6 molecules; 0.11 eV in the final-state part alone). In tests on a few insulators and semiconductors, a line moved by 0.03 eV on average and 0.16 at most with the holes twice as far apart, at the same coverage (21 holes, in PBEsol); by 0.03 eV on average and 0.10 at most with a thicker slab (9 holes, in PBEsol); by 0.01 eV on average and 0.08 at most with a finer k-mesh (15 holes, in PBEsol); by 0.03 eV on average and 0.13 at most with a cutoff of 600 eV and exact projectors (9 holes, in r²SCAN). No shift of a surface species from a free molecule was checked against measurements, and such a one also has the error of the face's vacuum level. The lines are for this coverage, and include the field of the species in the other cells. In three PBEsol tests outside metals, a quarter of the coverage moved a line by 0.14 to 0.37 eV, or 14 to 27% of the species' change to the vacuum level. A line also depends on its structure: bonds 0.02 Å shorter moved one molecule's Hf 4f by 0.22 eV.", "substrate": {"about": "Its own lines are of a hole on one atom near the clean slab's middle, which is only 4 Å under its outermost atoms, moved by their initial-state shifts to the mean of that element's atoms there.", "binding_energy_eV": {"Si 2p3/2": {"r²SCAN": 103.85, "HSE06": 103.91, "PBEsol": 103.99}}, "standard_deviation_of_those_atoms'_levels_in_r²SCAN_eV": {"Si": 0.17}, "electronic_permittivity_in_the_slab's_middle_in_r²SCAN": 11.1, "change_of_the_vacuum_level_from_the_clean_face's_in_r²SCAN_eV": 0.68}, "lines": [{"line": "O 1s", "atom": "O1", "which_is": "O in CO2, bonded to C, and to Si of the surface", "atoms_like_it_with_itself": 1, "bond_lengths_ang": {"C": [1.36], "surface Si": [1.67]}, "height_over_the_clean_face's_outermost_heavy_atom_ang": 1.3, "binding_energy_eV": {"r²SCAN": 536.79, "HSE06": 536.71, "PBEsol": 536.83}, "shifts": [{"from": "free CO2's O bonded to C", "eV": {"r²SCAN": -4.66, "HSE06": -4.71, "PBEsol": -4.6}, "initial-state_part_in_r²SCAN_eV": -1.23, "final-state_part_in_r²SCAN_eV": -3.43}], "in_r²SCAN": {"bader_charge_without_and_with_the_hole_e": [-1.4, -0.82], "species'_gain_of_bader_electrons_with_the_hole": 0.36, "correction_for_the_hole's_images_already_included_eV": 2.55}}, {"line": "C 1s", "atom": "C2", "which_is": "C in CO2, bonded to 2 O, and to Si of the surface", "atoms_like_it_with_itself": 1, "bond_lengths_ang": {"O": [1.2, 1.36], "surface Si": [1.94]}, "height_over_the_clean_face's_outermost_heavy_atom_ang": 1.5, "doubt": "Its energy was slow to settle, probably as electrons drifted into a level that the hole pulls down. So every functional's value may include some or all of that transfer, and a measured line may be split, or lie higher. ", "binding_energy_eV": {"r²SCAN": 292.11, "HSE06": 292.34, "PBEsol": 292.03}, "shifts": [{"from": "free CO2's C bonded to 2 O", "eV": {"r²SCAN": -5.52, "HSE06": -5.57, "PBEsol": -5.35}, "initial-state_part_in_r²SCAN_eV": -1.47, "final-state_part_in_r²SCAN_eV": -4.05}], "in_r²SCAN": {"bader_charge_without_and_with_the_hole_e": [1.02, 0.25], "species'_gain_of_bader_electrons_with_the_hole": 0.54, "correction_for_the_hole's_images_already_included_eV": 2.53}}, {"line": "O 1s", "atom": "O3", "which_is": "O in CO2, bonded to C", "atoms_like_it_with_itself": 1, "bond_lengths_ang": {"C": [1.2]}, "height_over_the_clean_face's_outermost_heavy_atom_ang": 2.7, "doubt": "Its energy was slow to settle, probably as electrons drifted into a level that the hole pulls down. So every functional's value may include some or all of that transfer, and a measured line may be split, or lie higher. ", "binding_energy_eV": {"r²SCAN": 535.68, "HSE06": 535.66, "PBEsol": 535.72}, "shifts": [{"from": "free CO2's O bonded to C", "eV": {"r²SCAN": -5.76, "HSE06": -5.76, "PBEsol": -5.7}, "initial-state_part_in_r²SCAN_eV": -2.33, "final-state_part_in_r²SCAN_eV": -3.43}], "in_r²SCAN": {"bader_charge_without_and_with_the_hole_e": [-1.14, -0.67], "species'_gain_of_bader_electrons_with_the_hole": 0.46, "correction_for_the_hole's_images_already_included_eV": 2.63}}, {"line": "Si 2p3/2", "atom": "Si4", "which_is": "surface Si bonded to H and 2 Si, and to C of the species", "atoms_like_it_with_itself": 1, "bond_lengths_ang": {"H": [1.49], "Si": [2.35, 2.35], "species C": [1.94]}, "height_over_the_clean_face's_outermost_heavy_atom_ang": 0.1, "binding_energy_eV": {"r²SCAN": 104.4, "HSE06": 104.46, "PBEsol": 104.43}, "shifts": [{"from": "the substrate's own line", "eV": {"r²SCAN": 0.55, "HSE06": 0.55, "PBEsol": 0.44}, "initial-state_part_in_r²SCAN_eV": 0.06, "final-state_part_in_r²SCAN_eV": 0.49}], "in_r²SCAN": {"bader_charge_without_and_with_the_hole_e": [1.24, 0.01], "correction_for_the_hole's_images_already_included_eV": 2.38}}, {"line": "Si 2p3/2", "atom": "Si5", "which_is": "surface Si bonded to H and 2 Si, and to O of the species", "atoms_like_it_with_itself": 1, "bond_lengths_ang": {"H": [1.49], "Si": [2.35, 2.35], "species O": [1.67]}, "height_over_the_clean_face's_outermost_heavy_atom_ang": 0.1, "binding_energy_eV": {"r²SCAN": 105.13, "HSE06": 105.18, "PBEsol": 105.11}, "shifts": [{"from": "the substrate's own line", "eV": {"r²SCAN": 1.28, "HSE06": 1.26, "PBEsol": 1.12}, "initial-state_part_in_r²SCAN_eV": 0.64, "final-state_part_in_r²SCAN_eV": 0.64}], "in_r²SCAN": {"bader_charge_without_and_with_the_hole_e": [1.43, 0.46], "correction_for_the_hole's_images_already_included_eV": 2.37}}], "agreement_of_the_functionals": {"shifts_whose_sign_they_agree_on": 5, "shifts_whose_sign_they_disagree_on": 0, "their_mean_span": "0.13 eV, or 4% of the shifts' mean size"}, "clean_face's_top_atoms'_binding_energies_in_r²SCAN_eV": ["Si bonded to H and 3 Si, 0.0 Å deep: 104.12", "Si bonded to 4 Si, 1.2 Å deep: 103.87"], "structure": {"about": "In Å, with z along the outward normal. The atoms with lines are numbered, and the rest of the species and the slab's nearest atoms follow.", "cell_ang": [[10.872, 0.0, 0.0], [0.0, 10.872, 0.0], [0.0, 0.0, 22.0]], "atoms": ["O1 0.00 0.00 0.00", "C2 0.90 -0.99 0.21", "O3 1.13 -1.35 1.33", "Si4 1.86 -1.87 -1.23", "Si5 -0.80 0.80 -1.23", "H 2.78 -2.79 -0.49", "H -1.71 1.71 -0.48", "Si -2.14 -0.60 -2.56", "Si 0.46 -3.20 -2.56", "Si 3.19 -0.46 -2.56", "Si 0.60 2.14 -2.56"]}, "run_times": ["the ground state of a slab in VASP, in PBEsol and then r²SCAN, with its answer to a field (83 atoms): 505 s on 16 vCPUs (AMD EPYC).", "the ground state of a slab in VASP, in PBEsol and then r²SCAN and then HSE06 (83 atoms): 314 s on 16 vCPUs (Intel Xeon).", "a core hole of a slab in VASP, in PBEsol and then r²SCAN, 5 runs (83 atoms): 207 to 360 s each on 16 vCPUs (AMD EPYC).", "a core hole of a slab in VASP, in PBEsol and then r²SCAN and then HSE06, 5 runs (83 atoms): 235 to 462 s each on 16 vCPUs (AMD EPYC, Intel Xeon)."]}